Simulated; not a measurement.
{"formula": "Cu2HgSiTe2Se2", "space_group": "C2", "property": "point defect", "of": {"defect": "P on Si's site"}, "method": {"name": "HSE06 supercell at one k-point, with the atoms held where r²SCAN+rVV10 left them after a search in PBEsol, and corrected for its size", "program": "VASP 6.6.1, with our DFT code for the band gap and the permittivities, and pydefect 0.10.1 for the correction"}, "notes": ["Charges from +1 to −1 were calculated, in a supercell of 48 atoms whose images lie 11.0 Å apart. There, at one mean-value k-point, away from Γ, VASP relaxed eleven defect structures with PBEsol, and then, with r²SCAN+rVV10, the best at each charge that the defect held. A relaxation stops, often at its first step in the second functional, once it is predicted to gain under 4 meV more in the first or 8 meV in the second, and that gain is counted. One that runs out of steps may have up to 50 meV left. The size correction (after Kumagai and Oba) uses a static permittivity of 12.4 to 15.8 by axis, from our DFT code's perturbation theory with r²SCAN. That functional gives this crystal a direct gap of only 0.25 eV, so the permittivity is a rough one, from a coarse k-mesh that avoids the points of high symmetry.", "A shallow level's depth isn't the hybrid's own, since the model takes its mass and permittivity from the study in r²SCAN.", "The remaining notes are on the crystal's structure and ground state.", "r²SCAN+rVV10 puts Cu's and Ag's filled d levels too high, so such a compound's gap is typically 0.6 to 1.1 eV too narrow, and can close."], "caution": "Some of these results are doubtful; see the notes after them.", "values": {"host_band_gap_eV": 0.84, "stable_charges": [1, 0], "transition_levels": [{"charges": "+1/0", "above_valence_band_eV": 0.84, "below_conduction_band_eV": 0.0, "kind": "shallow donor"}]}, "structure": {"cell": {"a": 12.661, "b": 5.932, "c": 5.909, "beta": 116.7}, "sites": [["Cu", "4c", 0.2499, 0, 0.2774], ["Hg", "2a", 0, 0.507, 0], ["Si", "2b", 0, 0.0332, 0.5], ["Te", "4c", 0.1391, 0.7859, 0.8607], ["Se", "4c", 0.1297, 0.2366, 0.4011]], "relaxed_in": "r²SCAN+rVV10", "starting_structure": "a calculated one from the Open Quantum Materials Database"}, "ground_state": {"method": "r²SCAN+rVV10", "program": "our DFT code", "energy_above_hull_meV_per_atom": 31, "magnetic_order": "none"}, "notes_on_the_results": {"notes": ["VASP then ran HSE06 on three of the defect's structures and on the perfect cell, with the atoms held. Those are the states that were stable in r²SCAN or might become so, and the hybrid hasn't tested any other charge. The valence-band top is the perfect cell's highest level, moved by r²SCAN's step from its k-point to the true top, and the gap of 0.8 eV is HSE06's by our DFT code. These values leave out spin–orbit coupling, which narrows the ground state's gap by 0.06 eV.", "As the Fermi level rises through the gap, the defect's charge goes from +1 to 0. (+1/0) is shallow: no deeper state of its electron was found, and a hydrogen-like model with a calculated band mass of 0.1 free-electron masses binds it by under 0.01 eV. No negative state was found to be stable in the gap (though the crossing (+1/−1) lies only 0.04 eV inside the conduction band).", "Counting from the valence-band top, the study from r²SCAN+rVV10's energies, in the same gap, has (+1/0) at 0.71 eV.", "At a charge of +1, it has 2 Se at 2.31 Å and 2 Te at 2.55 Å, where Si had 2 Se at 2.31 Å and 2 Te at 2.53 Å.", "With so narrow a gap in r²SCAN the bands are far from parabolic, so the band mass is rough, and so is a shallow level's depth. Only the nearest neighbours are listed, so longer bonds may be left out."], "on_the_method": {"known_error": "Twenty donors' levels were 0.13 eV from measured ones on average, but the eight deeper than 0.1 eV were 0.3 off and the worst 1.2."}}, "run_times": {"this_property": ["Our DFT code, r²SCAN single point, 2 runs (8 atoms): 9 s (48 k-points) and 23 s (200 k-points) on 4 vCPUs (AMD EPYC).", "Our DFT code, r²SCAN single point with band energies (8 atoms, 135 k-points, bands at 172 k-points): 20 s on 16 vCPUs (AMD EPYC).", "Our DFT code, r²SCAN single point with band energies (8 atoms, 135 k-points, bands at 5 k-points): 14 s on 4 vCPUs (AMD EPYC).", "Our DFT code, HSE06 single point with band energies, 2 runs (8 atoms, 75 k-points): 95 s (bands at 1 k-point) and 2.4 min (bands at 5 k-points) on 16 vCPUs (AMD EPYC).", "Our DFT code, HSE06 single point (8 atoms, 75 k-points): 59 s on 16 vCPUs (AMD EPYC).", "Our DFT code, r²SCAN single point with band energies (8 atoms, 5×5×5 k-mesh, bands at 4 k-points): 13 s on 4 vCPUs (AMD EPYC 9R45).", "Our DFT code, r²SCAN DFPT permittivity and Born charges with their ground state (8 atoms, 50 k-points): 7.2 min on 4 vCPUs (AMD EPYC 9R45).", "Our DFT code, r²SCAN DFPT Γ-point phonons with their ground state (8 atoms, 50 k-points): 57 min on 4 vCPUs (Intel Xeon 6975P-C).", "pydefect, finite-size charge corrections, 12 runs: 2 to 3 s each on 4 vCPUs, summing to 25 s.", "Its runs, timed or not, include those on the perfect crystal, and the semilocal search for the defect's structures."]}}